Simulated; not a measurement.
{"formula": "PdCu3", "space_group": "Pm-3m", "property": "relaxed structure and ground state", "method": {"name": "SCAN", "program": "VASP 6.6.1", "in_general": "The crystal is relaxed with density functional theory in VASP, a plane-wave PAW code, using SCAN, a meta-GGA functional, with spin. DFT starts from a learned potential's guess (PET-MAD or PET-OMat) where that lies near the starting structure, and from the starting structure too where the guess goes far. A few collinear magnetic orders are tried wherever a moment survives, and the relaxation keeps the starting symmetry unless such an order lowers it. All this is at 0 K, for perfectly ordered crystals, without zero-point energy, spin–orbit coupling, a Hubbard U or long-range dispersion forces. VASP gives the energies, forces and stresses, and our own optimiser moves the atoms and the cell, with the stress corrected for the finite cutoff."}, "structure": {"cell": {"a": 3.661}, "sites": [["Pd", "1a", 0, 0, 0], ["Cu", "3c", 0, 0.5, 0.5]], "relaxed_in": "SCAN", "starting_structure": "a measured one from the Crystallography Open Database", "before_relaxation": {"space_group": "Pm-3m", "cell": {"a": 3.69}, "sites": [["Pd", "1a", 0, 0, 0], ["Cu", "3c", 0, 0.5, 0.5]]}}, "values": {"volume_Å3_per_atom": 12.27, "density_g_per_cm3": 10.05, "formation_energy_eV_per_atom": -0.101, "band_gap_eV": 0.0, "magnetic_order": "none"}, "measured": ["Measured at an unlisted temperature: a = 3.690 Å (Wyckoff, The Structure of Crystals, second edition, 1931; COD 5910109). Cells that old were often given in kX units, and so may be 0.2% too short. The relaxed volume is 2.3% smaller."], "notes_on_the_results": {"notes": ["Relaxed PdCu₃: space group Pm-3m, 4 atoms in the primitive cell, 12.27 Å³ per atom, 10.05 g/cm³", "Neighbours: Pd has 12 Cu at 2.59 Å [cuboctahedron]. Cu has 4 Pd at 2.59 Å and 8 Cu at 2.59 Å [cuboctahedron]. The shortest Pd–Pd distance is 3.66 Å.", "Formation energy: −0.101 eV per atom, from fcc Pd (space group Fm-3m, ferromagnetic in SCAN, unlike the real metal) and fcc Cu (space group Fm-3m).", "Magnetism: no moments. No lower state came from starting with parallel spins.", "Band gap (SCAN): none, so it is a metal. The density of states at the Fermi level, averaged over about 0.1 eV, is 0.36 per eV per atom."]}, "run_times": {"this_calculation": ["VASP, SCAN single point, 3 runs (4 atoms, light settings): from 31 s (5×5×5 k-mesh, spin-polarised) to 57 s (500 k-points, spin-polarised) on 4 vCPUs (AMD EPYC), summing to 2.0 min.", "The learned potential PET-OMat, finite-difference Hessian to precondition DFT's relaxation, 2 runs (4 atoms): 6 to 7 s each on 4 vCPUs (AMD EPYC).", "VASP, SCAN relaxation (4 atoms, 500 k-points, 3 steps): 3.1 min on 4 vCPUs (AMD EPYC).", "VASP, SCAN relaxation (4 atoms, 2,916 k-points, 3 steps): 3.6 min on 16 vCPUs (Intel Xeon).", "VASP, SCAN single point with band energies (4 atoms, 864 k-points, bands at 91 k-points): 2.7 min on 4 vCPUs (AMD EPYC).", "Together these used 90 vCPU-minutes."]}}